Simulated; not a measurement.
{"formula": "Sr2AgCuF8", "space_group": "P-1", "property": "a calculation that gave no result", "of": {"calculation": "magnetocrystalline anisotropy", "settings": {"functional": "r2SCAN", "self-consistent": false}}, "method": {"name": "magnetocrystalline anisotropy, for the crystal as relaxed in r²SCAN+U (U = 3 eV on Cu)", "program": "dft"}, "notes": ["The remaining notes are on the crystal's structure and ground state.", "r²SCAN+U can choose the wrong magnetic order, or give one to a crystal that really has none.", "Where Cu is beyond divalent, the gap and the moments can be false: r²SCAN with a U gave both to LaCuO₃, whose films are paramagnetic metals (Wang et al., arXiv:2504.07369, 2025)."], "caution": "The crystal's structure or ground state is in some doubt; see the notes after the results.", "structure": {"cell": {"a": 4.122, "b": 5.453, "c": 8.227, "alpha": 81.51, "beta": 88.26, "gamma": 81.3}, "sites": [["Ag", "1a", 0, 0, 0], ["Sr", "2i", 0.497, 0.4894, 0.2551], ["Cu", "1b", 0, 0, 0.5], ["F", "2i", 0.0574, 0.2559, 0.7877], ["F", "2i", 0.0584, 0.2185, 0.3031], ["F", "2i", 0.3867, 0.7703, 0.4691], ["F", "2i", 0.4348, 0.7568, 0.974]], "relaxed_in": "r²SCAN+U (U = 3 eV on Cu)", "starting_structure": "a calculated one from the Alexandria database"}, "ground_state": {"method": "r²SCAN+U", "program": "dft", "energy_above_hull_meV_per_atom": 33, "magnetic_order": "ferrimagnetic", "kind_of_order_is_decided_in_this_method": false}, "notes_on_the_results": {"notes": ["The anisotropy is not settled, since second variation couldn't be solved, and self-consistent runs alone aren't made for an order of so low a symmetry. The finest k-mesh has 64 points, with a smearing of 0.05 eV.", "The remaining notes are on the crystal's structure and ground state.", "The magnetic order is undecided, since the lowest states are too close to rank with confidence.", "The crystal has moments on Ag, which has no U, and in our tests on such compounds the gap in r²SCAN+U was typically a third of HSE06's."]}, "run_times": {"this_calculation": ["r²SCAN single point with force-theorem magnetic anisotropy, stopped by an error (12 atoms, 64 k-points, spin-polarised): 25 s on 16 vCPUs (AMD EPYC).", "r²SCAN single point (12 atoms, 64 k-points, spin-polarised): 38 s on 4 vCPUs (AMD EPYC).", "pymatgen, Ewald sums of magnetic dipoles: 1 s on 4 vCPUs (AMD EPYC).", "Together these used 9.3 vCPU-minutes."]}}